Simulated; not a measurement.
{"formula": "SrRhBi", "space_group": "P2_1/m", "property": "orbital make-up of the electronic states", "method": {"name": "r²SCAN+rVV10, with Löwdin's projections of the states", "program": "our DFT code", "known_error": "In our tests on 61 crystals, our DFT code and VASP agreed within 0.05 eV on a centre and 1 point on a share nine times in ten, but another choice of orbitals often changes a share by 10 to 60% of itself, and typically moves a centre by 0.1 eV, or by 0.3 for an early metal's d and 0.7 for a metal's p."}, "notes": ["Our DFT code projects the states on free atoms' orbitals, made orthogonal by Löwdin's method, and our own script averages over energy, so counts and shares are approximate.", "A shell's centre is the mean energy of the middle 80% of its filled states, over all its element's atoms, and its marks are the means around their 10% and 90% points. Its count includes its share of the bonds, so a formally empty shell has one too.", "Energies are from the Fermi level, and states are counted down to −12 eV, or −17 for Bi 6s and Bi 6p. A shell may have gaps between its marks, so its centre is a mean and needn't be a level. Weight in a distant band can pull a mark far out, and the centre too.", "Densities of states are of both spins, and are converged to about 5%, except beside narrow peaks and in dips. Those at the Fermi level are averaged over about 0.1 eV, so beside a steep edge they take in its tail.", "The rest of the states lies in shells that aren't named, such as most elements' outer s, or in no orbital, as between the atoms. Most metals' empty p shells aren't projected on, so their neighbours' counts and shares take in part of that weight.", "The empty d shell of Sr is projected on for the shares, and not for the counts.", "The d shell of Sr is wide enough to take in part of the neighbours' states, so its weight at the Fermi level can be too high.", "These states are calculated without spin–orbit coupling, which would split Bi 6p."], "values": {"filled_shells": {"Rh 4d": {"electrons_per_atom": 8.6, "centre_eV": -2.1, "lower_mark_eV": -3.7, "upper_mark_eV": -0.8}, "Bi 6s": {"electrons_per_atom": 1.8, "centre_eV": -11.03, "lower_mark_eV": -11.3, "upper_mark_eV": -8.3}, "Bi 6p": {"electrons_per_atom": 3.9, "centre_eV": -2.53, "lower_mark_eV": -4.2, "upper_mark_eV": -0.5}}, "states_at_the_fermi_level_per_eV_per_atom": 0.43, "mean_states_per_eV_per_atom_in_ranges_from_the_fermi_level": {"−1.5 to 0 eV": 0.95, "−0.3 to 0 eV": 0.38, "0 to 0.3 eV": 0.48, "0 to 1.5 eV": 0.44}, "shares_at_the_fermi_level_percent": {"Rh 4d": 46, "Bi 6p": 32, "Sr 4d": 15, "the rest": 6}, "states_at_the_fermi_level_per_eV_per_atom_of_its_element": {"Sr 4d": 0.19, "Rh 4d": 0.59, "Bi 6s": 0.003, "Bi 6p": 0.41}}, "structure": {"cell": {"a": 5.684, "b": 4.551, "c": 7.099, "beta": 105.95}, "sites": [["Sr", "2e", 0.2129, 0.25, 0.2262], ["Rh", "2e", 0.642, 0.25, 0.0615], ["Bi", "2e", 0.2749, 0.25, 0.7272]], "relaxed_in": "r²SCAN+rVV10", "starting_structure": "a calculated one from the Alexandria database"}, "ground_state": {"method": "r²SCAN+rVV10", "program": "our DFT code", "energy_above_hull_meV_per_atom": 108, "magnetic_order": "none"}, "notes_on_the_results": {"notes": ["Within 1.5 eV of the Fermi level the density of states, per eV and atom and averaged over about 0.1 eV, is highest (1.77) at −1.10 eV. It stays above half of that from −2.43 to −0.98 eV, which reaches beyond those 1.5 eV. Within 1.5 eV of the Fermi level it is lowest (0.34) at +0.95 eV.", "The remaining notes are on the crystal's structure and ground state.", "Another structure of this formula, one from Alexandria in space group P2_1/c, lies 46 meV per atom below the crystal."]}, "run_times": {"this_property": ["Our DFT code, r²SCAN+rVV10 single point with density of states, 2 runs (6 atoms, 280 k-points, 1,800-point k-mesh for the density of states): 24 to 71 s each on 16 vCPUs.", "Of these, the runs added for the analysis of the shells (methods run: r²SCAN+rVV10) used 6.4 vCPU-minutes.", "Of these, the runs added for the analysis of the Fermi level (methods run: r²SCAN+rVV10) used 19 vCPU-minutes.", "A calculation may also rest on runs that weren't added for it."]}}